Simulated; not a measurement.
{"formula": "Ti4O5", "space_group": "I4/m", "property": "electric field gradients and quadrupole couplings", "method": {"name": "r²SCAN+U (U = 1.4 eV on Ti)", "program": "dft", "known_error": "In our tests on 74 crystals, none a known magnet or with a U, 83 quadrupole couplings lay typically 10% from the measured ones, but small ones can be far off, and in four salts with nearly degenerate d orbitals Fe's Mössbauer splittings were mostly 1.6 to 3 times too large."}, "notes": ["The gradients are for atoms at rest. Vzz is the tensor's principal value of largest size. A coupling is the size of eQVzz/h, for the isotope's tabulated quadrupole moment Q (Stone, IAEA, INDC(NDS)-0833, 2021). A site's number counts its element's sites in the structure's order.", "The remaining notes are on the crystal's structure and ground state.", "r²SCAN+U can choose the wrong magnetic order, or give one to a crystal that really has none.", "A U can give moments to a compound with one d electron that really has none, as it does the metal SrVO₃, and VO₂, whose ions really pair."], "caution": "The crystal's structure or ground state is in some doubt; see the notes after the results.", "values": {"sites": {"Ti": {"Vzz_1e21_V_per_m2": -4.85, "asymmetry": 0.7, "Vzz_axis": "at right angles to c (towards a neighbouring O)", "isotope": "49Ti", "quadrupole_coupling_size_MHz": 29.0, "highest_NQR_line_MHz": 5.89}, "O1": {"Vzz_1e21_V_per_m2": -2.93, "asymmetry": 0.24, "isotope": "17O", "quadrupole_coupling_size_MHz": 1.81, "highest_NQR_line_MHz": 0.537}, "O2": {"Vzz_1e21_V_per_m2": -1.28, "asymmetry": 0.65, "isotope": "17O", "quadrupole_coupling_size_MHz": 0.793, "highest_NQR_line_MHz": 0.222}}}, "structure": {"cell": {"a": 6.704, "c": 4.228}, "sites": [["Ti", "8h", 0.1055, 0.2852, 0], ["O", "2a", 0, 0, 0], ["O", "8h", 0.187, 0.59, 0]], "relaxed_in": "r²SCAN+U (U = 1.4 eV on Ti)", "starting_structure": "a calculated one from the Materials Project"}, "ground_state": {"method": "r²SCAN+U", "program": "dft", "energy_above_hull_meV_per_atom": 10, "magnetic_order": "antiferromagnetic"}, "notes_on_the_results": {"notes": ["The gradients are those of the magnetic state, whose order, uneven filling of the orbitals or slight distortion can give a site a gradient or an asymmetry that the structure's symmetry forbids. Where it makes a site's atoms differ, the largest is given. Vzz runs from −4.85 to −4.46 at Ti. An NQR line leaves out the hyperfine field of that order, which would split it.", "The remaining notes are on the crystal's structure and ground state.", "The lowest calculated mixture of competing phases rests on the fitted energy of Ti, with which that metal's compounds are usually off by 0.1 eV for each of its atoms, and seldom by over 0.3. Alloys and other metal-rich compounds of Ti are left out in r²SCAN+U, and one of them might lower the mixture.", "In its magnetic order, a distortion strains the crystal by up to 1.7% and shifts atoms by up to 0.03 Å, which is averaged out in the structure that is given.", "The electrons with a U may settle in several states, and this is the lowest that a search found in this cell."]}, "run_times": {"this_property": ["r²SCAN+U single point with electric field gradients (9 atoms, 384 k-points, spin-polarised): 16 s on 16 vCPUs (AMD EPYC)."]}}